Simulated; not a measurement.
{"formula": "YIr2B", "space_group": "P6_222", "property": "relaxed structure and formation energy", "method": {"name": "r²SCAN", "program": "our DFT code", "known_error": "On alloys and other crystals with few anions or none in our tests, it missed measured formation enthalpies by 0.05 eV per atom and volumes by 1.5% on average. Its competing phases and elements may have used any of our builds. Put on one zero, their energies agreed within 0.13 meV per atom in nine of ten, but about one magnetic run in fifty ended in another state."}, "notes": ["A learned potential took the relaxation's first steps, and DFT finished it. No distortion of lower symmetry was looked for, except any that an order of spins or orbitals brings, so the crystal may be unstable against one.", "The values with spin–orbit coupling rest on a further run, with no atom moved. All the others leave it out. In our tests on six compounds, our DFT code and VASP differed by 0.01 eV per atom on average in the coupling's effect on the formation energy.", "The hull is built from a list of measured and predicted phases of these elements, in the same method. Most of those were relaxed by a learned potential and then loosely by DFT, which in a few left the potential's cell as it was.", "In our tests the cohesive energies of 22 transition metals missed by 0.4 eV per atom on average, and a compound carries its elements' errors in proportion.", "The states at the Fermi level are averaged over about 0.1 eV.", "The formation energy is relative to hcp Y (ferromagnetic in r²SCAN, unlike the real metal; the moments lower that metal by about 40 meV per Y atom), fcc Ir and α-rhombohedral B.", "Our list of phases has no other structure of this formula, so none was compared."], "structure": {"cell": {"a": 5.406, "c": 7.435}, "sites": [["Y", "3c", 0.5, 0, 0], ["Ir", "6i", 0.142, 0.284, 0], ["B", "3d", 0.5, 0, 0.5]], "relaxed_in": "r²SCAN", "before_relaxation": {"source": "a calculated one from the Alexandria database", "space_group": "P6_222", "cell": {"a": 5.435, "c": 7.5}, "sites": [["Y", "3c", 0.5, 0, 0], ["Ir", "6i", 0.1425, 0.285, 0], ["B", "3d", 0.5, 0, 0.5]]}}, "values": {"formation_energy_eV_per_atom": -0.751, "energy_above_hull_meV_per_atom": 101, "cohesive_energy_eV_per_atom": 6.89, "band_gap_eV": 0.0, "states_at_fermi_level_per_eV_per_atom": 0.52, "unenhanced_sommerfeld_coefficient_mJ_per_K2_per_mol_of_atoms": 1.22, "density_g_per_cm3": 12.82, "volume_Å3_per_atom": 15.68, "magnetic_order": "none", "formation_energy_with_spin_orbit_eV_per_atom": -0.734, "band_gap_with_spin_orbit_eV": 0.0, "states_at_fermi_level_with_spin_orbit_per_eV_per_atom": 0.54, "dimensions_of_bonding": 3, "is_polar": false, "nearest_neighbours_Å": {"Ir–B": 2.09, "Y–B": 2.97}, "neighbours": {"Y": "4 B at 2.97 Å, 10 Ir (4 at 3.00, 4 at 3.01 and 2 at 3.35 Å) and 4 Y at 3.67 Å", "Ir": "2 B at 2.09 Å (122° apart), 3 Ir (1 at 2.66 and 2 at 2.81 Å) and 5 Y (2 at 3.00, 2 at 3.01 and 1 at 3.35 Å)", "B": "4 Ir at 2.09 Å and 4 Y at 2.97 Å"}, "lowest_mixture_of_other_formulas": [{"formula": "YIr2B2", "space_group": "Fddd", "share_of_atoms": 0.625, "formation_energy_eV_per_atom": -0.841, "structure_is_from": "the Materials Project"}, {"formula": "YIr2", "space_group": "Fd-3m", "share_of_atoms": 0.375, "formation_energy_eV_per_atom": -0.872, "structure_is_from": "the Materials Project"}], "energy_above_that_mixture_meV_per_atom": 101}, "notes_on_the_results": {"notes": ["No lower state came from starting with parallel spins."]}, "run_times": {"relaxation_and_ground_state": ["The learned potential PET-MAD, first guess at the structure, which DFT may not use (12 atoms): 20 s on 4 vCPUs (AMD EPYC).", "Our DFT code, r²SCAN single point, 5 runs (12 atoms): from 16 s (245 k-points, light settings) to 32 s (567 k-points) on 4 vCPUs (Intel Xeon), summing to 2.1 min.", "Our DFT code, r²SCAN relaxation (12 atoms, 245 k-points, 5 steps): 13 s on 16 vCPUs (Intel Xeon).", "Our DFT code, r²SCAN single point with band energies (12 atoms, 384 k-points, bands at 109 k-points): 24 s on 16 vCPUs (Intel Xeon).", "Our DFT code, r²SCAN single point with density of states (12 atoms, 108 k-points, 864-point k-mesh for the density of states): 35 s on 4 vCPUs (Intel Xeon).", "Our DFT code, r²SCAN+SOC single point with density of states (12 atoms, 108 k-points, 864-point k-mesh for the density of states): 29 s on 16 vCPUs (Intel Xeon).", "Together these used 30 vCPU-minutes."]}}